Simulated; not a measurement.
{"formula": "Ac2CuRuO6", "space_group": "I4/m", "property": "electric field gradients and quadrupole couplings", "method": {"name": "r²SCAN+U (U = 3 eV on Cu)", "program": "dft", "known_error": "In our tests on 74 crystals, none a known magnet or with a U, 83 quadrupole couplings lay typically 10% from the measured ones, but small ones can be far off, and in four salts with nearly degenerate d orbitals Fe's Mössbauer splittings were mostly 1.6 to 3 times too large."}, "notes": ["The gradients are for atoms at rest. Vzz is the tensor's principal value of largest size. A coupling is the size of eQVzz/h, for the isotope's tabulated quadrupole moment Q (Stone, IAEA, INDC(NDS)-0833, 2021). A site's number counts its element's sites in the structure's order.", "We haven't compared a gradient at Ac with measurement, so the known error doesn't cover it.", "The gradients are those of the magnetic state, whose order, uneven filling of the orbitals or slight distortion can give a site a gradient or an asymmetry that the structure's symmetry forbids. Where it makes a site's atoms differ, the largest is given. An NQR line leaves out the hyperfine field of that order, which would split it.", "The values leave out spin–orbit coupling.", "The remaining notes are on the crystal's structure and ground state.", "The ground state's two gaps alone don't show whether spin–orbit coupling has inverted the bands.", "The magnetic orders were compared without spin–orbit coupling, which is strong on Ru, and can change which is lowest.", "r²SCAN+U can choose the wrong magnetic order, or give one to a crystal that really has none."], "caution": "Some of these results are doubtful; see the notes after them.", "structure": {"cell": {"a": 5.584, "c": 8.299}, "sites": [["Cu", "2a", 0, 0, 0], ["Ac", "4d", 0, 0.5, 0.25], ["Ru", "2b", 0, 0, 0.5], ["O", "4e", 0, 0, 0.2664], ["O", "8h", 0.1964, 0.3033, 0]], "relaxed_in": "r²SCAN+U (U = 3 eV on Cu)", "starting_structure": "a calculated one from the Open Quantum Materials Database"}, "values": {"sites": {"Cu": {"Vzz_1e21_V_per_m2": -17.1, "asymmetry": 0.0, "Vzz_axis": "along c (towards a neighbouring O)", "isotope": "63Cu", "quadrupole_coupling_size_MHz": 91.0, "highest_NQR_line_MHz": 45.5}, "Ac": {"Vzz_1e21_V_per_m2": -34.8, "asymmetry": 0.0}, "Ru": {"Vzz_1e21_V_per_m2": 9.03, "asymmetry": 0.0, "isotope": "101Ru", "quadrupole_coupling_size_MHz": 100, "highest_NQR_line_MHz": 30.1}, "O1": {"Vzz_1e21_V_per_m2": 4.2, "asymmetry": 0.0, "isotope": "17O", "quadrupole_coupling_size_MHz": 2.6, "highest_NQR_line_MHz": 0.78}, "O2": {"Vzz_1e21_V_per_m2": 8.07, "asymmetry": 0.36, "isotope": "17O", "quadrupole_coupling_size_MHz": 5.0, "highest_NQR_line_MHz": 1.46}}}, "ground_state": {"method": "r²SCAN+U", "program": "dft", "energy_above_hull_meV_per_atom": 0, "magnetic_order": "antiferromagnetic", "kind_of_order_is_decided_in_this_method": false}, "notes_on_the_results": {"notes": ["By Löwdin's projections, Cu's d orbitals hold 9.36 electrons, and dxy + dx²−y² − (dxz + dyz)/2 − dz² is −0.54, with z along the axis of Vzz. These counts move charge from anions to cations, so they compare only between sites with like neighbours, and to about 0.03 electron. A positive imbalance makes Vzz more positive, but uneven p orbitals, which aren't counted, often outweigh it.", "At Ac, Ru, O1 and O2, a coarser mesh of k-points may change the gradient by up to a quarter, or by 0.04 × 10²¹ V/m² where it is small.", "The remaining notes are on the crystal's structure and ground state.", "The magnetic order is undecided, since the lowest states are too close to rank with confidence.", "The Cu and Ru ions lie on a symmetry axis and, by a rough count from the net moment, may have their d level partly filled, and no run started from a Jahn–Teller distortion that alternates from ion to ion. So r²SCAN+U could have missed a gap that needs such a distortion, or an order of the orbitals or charges.", "The electrons with a U may settle in several states, and this is the lowest that a search found in this cell.", "The crystal comes out as a metal with its U, which suits insulators: a U favours moments, and an order of charges or orbitals that would open a gap can be missed."]}, "run_times": {"this_property": ["r²SCAN+U single point with electric field gradients, 2 runs (20 atoms, spin-polarised): 39 s (392 k-points) and 96 s (720 k-points) on 16 vCPUs (Intel Xeon).", "r²SCAN+U single point (20 atoms, 392 k-points, spin-polarised): 61 s on 16 vCPUs (Intel Xeon).", "Together these used 52 vCPU-minutes."]}}